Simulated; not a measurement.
{"formula": "VFe2B4", "space_group": "Immm", "property": "relaxed structure and formation energy", "method": {"name": "r²SCAN", "program": "dft", "known_error": "On magnetic metals in our tests, it missed measured formation enthalpies by 0.08 eV per atom and volumes by 2% on average. Its competing phases and elements may have used one too. Put on one zero, their energies agreed within 0.13 meV per atom in nine of ten, but about one magnetic run in fifty ended in another state."}, "notes": ["A learned potential took the relaxation's first steps, and DFT finished it. No distortion of lower symmetry was looked for, except any that an order of spins or orbitals brings, so the crystal may be unstable against one.", "The hull is built from a list of measured and predicted phases of these elements, in the same method. Most of those were relaxed by a learned potential and then loosely by DFT, which in a few left the potential's cell as it was.", "In our tests the cohesive energies of 22 transition metals missed by 0.4 eV per atom on average, and a compound carries its elements' errors in proportion.", "The states at the Fermi level are averaged over about 0.1 eV.", "A label such as B1 counts that element's sites, in the structure's order.", "The formation energy is relative to bcc V, ferromagnetic bcc Fe and α-rhombohedral B.", "Our list of phases has no other structure of this formula, so none was compared.", "r²SCAN puts the magnetic metals Cr, Fe and Co too low in energy beside many of their compounds, so one that has been made can seem unstable, most of all where that element is among its competing phases. In our tests, the formation energies of CoSb, Co₂P, Zr₂Co, HfCo₂, FeGe, FeSi and Cr₃Si lay about 0.1 to 0.2 eV per atom above measured ones, but those of Pt's alloys with Cr or Fe (CrPt₃, FePt, FePt₃ and Fe₃Pt) lay about as far below.", "r²SCAN can give a metal moments that are too large, or that the real one lacks, and can choose the wrong order."], "caution": "Some of these results are doubtful; see the notes after them.", "structure": {"cell": {"a": 2.94, "b": 2.986, "c": 12.708}, "sites": [["V", "2a", 0, 0, 0], ["Fe", "4j", 0.5, 0, 0.1864], ["B", "4i", 0, 0, 0.4321], ["B", "4j", 0.5, 0, 0.3577]], "relaxed_in": "r²SCAN", "before_relaxation": {"source": "a calculated one, made by putting other elements into a structure from the Materials Project or the Crystallography Open Database and relaxing it with the learned potential PET-OMat", "space_group": "Immm", "cell": {"a": 2.95, "b": 2.991, "c": 12.547}, "sites": [["V", "2a", 0, 0, 0], ["Fe", "4j", 0.5, 0, 0.1849], ["B", "4i", 0, 0, 0.4307], ["B", "4j", 0.5, 0, 0.3536]]}}, "values": {"formation_energy_eV_per_atom": -0.483, "energy_above_hull_meV_per_atom": 3, "cohesive_energy_eV_per_atom": 6.02, "band_gap_eV": 0.0, "states_at_fermi_level_per_eV_per_atom": 0.38, "unenhanced_sommerfeld_coefficient_mJ_per_K2_per_mol_of_atoms": 0.89, "density_g_per_cm3": 6.13, "volume_Å3_per_atom": 7.97, "magnetic_order": "antiferromagnetic", "kind_of_order_is_decided_in_this_method": true, "net_moment_μB_per_formula_unit": 0.0, "dimensions_of_bonding": 3, "is_polar": false, "nearest_neighbours_Å": {"B–B": 1.73, "Fe–B": 2.12, "V–B": 2.27}, "neighbours": {"V": "12 B (8 at 2.27 and 4 at 2.35 Å), 4 Fe at 2.79 Å and 4 V (2 at 2.94 and 2 at 2.99 Å)", "Fe": "7 B (2 at 2.12, 4 at 2.17 and 1 at 2.18 Å), 4 Fe at 2.65 Å and 2 V at 2.79 Å", "B1": "3 B (1 at 1.73 and 2 at 1.75 Å), 2 Fe at 2.12 Å and 4 V at 2.27 Å", "B2": "2 B at 1.75 Å (115° apart), 5 Fe (4 at 2.17 and 1 at 2.18 Å) and 2 V at 2.35 Å"}, "lowest_mixture_of_other_formulas": [{"formula": "VFeB3", "space_group": "Cmcm", "share_of_atoms": 0.714, "formation_energy_eV_per_atom": -0.574, "structure_is_by_analogy": true}, {"formula": "FeB", "space_group": "Cmcm", "share_of_atoms": 0.286, "formation_energy_eV_per_atom": -0.265, "structure_is_from": "the Materials Project"}], "energy_above_that_mixture_meV_per_atom": 3}, "notes_on_the_results": {"notes": ["The relaxed crystal is itself among the listed phases, one from OQMD.", "In its magnetic order, a distortion shifts atoms by up to 0.04 Å, which is averaged out in the structure that is given."]}, "run_times": {"relaxation_and_ground_state": ["The learned potential PET-OMat, first guess at the structure, which DFT may not use (7 atoms): 11 s on 4 vCPUs (Intel Xeon).", "r²SCAN single point, 8 runs (7 atoms): from 7 s (800 k-points, light settings) to 15 s (675 k-points, spin-polarised, light settings) on 4 vCPUs (AMD EPYC), summing to 83 s.", "r²SCAN single point, 20 runs (spin-polarised): from 7 s (7 atoms, 1,600 k-points, light settings) to 40 s (28 atoms, 400 k-points, light settings) on 16 vCPUs (AMD EPYC), summing to 5.2 min.", "r²SCAN relaxation, 7 runs (spin-polarised): from 10 s (7 atoms, 675 k-points, 6 steps) to 45 s (28 atoms, 180 k-points, 10 steps) on 16 vCPUs (AMD EPYC), summing to 2.4 min.", "r²SCAN single point with band energies (28 atoms, 400 k-points, bands at 261 k-points, spin-polarised): 50 s on 16 vCPUs (AMD EPYC).", "Together these used 2.4 vCPU-hours."]}}